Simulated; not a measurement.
{"step": "HCHO* → HCO* + H*", "covered_by": "tmm*, 3 in the cell, or 2.9 a nm²", "abbreviations": {"tmm": "trimethylenemethane, C4H6"}, "face": "Ru(0001)", "about": "Part of a network of reactions for the thermal atomic layer deposition of Ru on itself. The slab was cut from the crystal at rev-vdW-DF2's lattice (a = 2.711, c = 4.276 Å), and is 6.4 Å thick, with its lowest 50% of atoms held. In rev-vdW-DF2's tests of this slab with Cl, CO and an adatom, a finer k-mesh than the energies' moved an energy of adsorption by up to 0.01 eV (0.5%), a wider cell (where the site was the same) by 0.01 eV (0.6%), and more held layers by 0.07 eV (3.3%), where the percentages are of those energies' mean size.", "method": "Plane-wave PAW DFT in our DFT code. rev-vdW-DF2 made the structures and vibrations, from starts that learned potentials proposed, and r²SCAN+rVV10, optB88-vdW and RPBE are single points on those structures. optB88-vdW is close kin to rev-vdW-DF2, so their agreement shows little. RPBE has no dispersion, so it binds large fragments too weakly, to the slab and to each other. A star marks what is adsorbed. Energies are electronic, with no zero-point energy unless they say so. PET-MAD ran with D3 dispersion. The slab is Ru64, with its lowest 32 atoms held, in a cell of 1.02 nm² by 22.5 Å, with a dipole correction. Its k-mesh is 2×2 shifted for structures and 3×3 shifted for energies, which are extrapolated from a Gaussian smearing of 0.2 eV. Each energy had a search for lower electronic states. rev-vdW-DF2's also tested for a magnet, and the other methods have spin only where it found one. In a bond or a structure the slab's atoms are marked (s) and the layer's (l), and z is from the slab's highest atom under the layer alone. Atoms count as bonded within 1.22 times the sum of their covalent radii plus 0.1 Å, and hollows of different stacking aren't told apart. Wavenumbers are with the slab held still, so by the reduced mass the stretch of a bond to one of its atoms is too low, by up to about half where that atom is much the lighter. The layer is held still too, so the stretch of a heavy atom's bond to one of its light atoms can be several times too low. The layer's copies are spectators, and whatever the equation names is added to them. Every structure has that same count, which stay whole on the slab but are arranged anew, and its energy is taken against the layer alone, as its own search arranged it, which needn't be the lowest way. What is added can squeeze the spectators into the rest of a small cell, which can cost more than on a wide face at this coverage. Only a metal atom that is added, bare or in a complex, may bond to spectators, and not if one of its ligands is their like. Any other bond to one counts as another species, and so as another step. Whether such a layer would form, or last at a process's temperature, isn't tested here. Each reactant and product is at its lowest found, in a cell of its own with the whole layer.", "the_layer_alone_in_rev-vdW-DF2": {"copies_by_their_bonds": {"C to 1 Ru (×3)": 2, "C to 1 Ru (×4)": 1}}, "search": "The learned potential PET-MAD began 18 scans and 40 guesses with the bonds half made, tried tops in 96 further arrangements of the spectators, and refined the lowest. DFT tried 3 of its lowest paths, and a lower one may exist. Moves between sites, of the spectators too, are taken to be faster than the step.", "known_errors": ["Against 15 barriers of small molecules on Ru, Rh, Ir and NiAl, derived from measurements (three are those of functionals that match molecular beams, one of them RPBE), the mean absolute error was 0.41 eV (46% of the mean size) in rev-vdW-DF2, 0.50 (55%) in r²SCAN+rVV10, 0.35 (39%) in optB88-vdW and 0.16 (18%) in RPBE. On average rev-vdW-DF2 put the 7 from the gas 0.56 eV (77%) too low, the 5 splittings on the surface 0.29 eV (31%) too low and the 3 recombinations 0.28 eV (22%) too high. In rev-vdW-DF2, 29 differences between them of over 0.2 eV (0.87 on average) were 58% off, and 86% had the right sign. So rev-vdW-DF2 missed our pass mark (0.2 eV and 25%, with differences under 50% off and 85% right in sign). RPBE met it. Trends between faces are barely tested. No measured case had a halogen, a precursor or a large ligand, or was on Mo or a silicide.", "That check is of clean faces. Among spectators only two values were checked, water's binding among O on Ru and CO's barrier to burning among O on Rh (with 0.44 of a layer, against the measured 0.5), and the mean absolute error was 0.18 eV (20% of the mean size) in rev-vdW-DF2, 0.33 (37%) in r²SCAN+rVV10, 0.18 (21%) in optB88-vdW and 0.27 (30%) in RPBE. These are too few for a pass.", "A lower arrangement may exist. A fragment that is no step's reactant has seldom had such a start.", "Of 161 random states and tops on covered faces, a search twice as long from another seed found one lower by over 0.1 eV for 29 (18%), by 1.12 eV at most, and only a higher one for 25. It found one for 1 of the 2 that had none.", "In 14 random cases with no spin in the narrower cells, VASP's r²SCAN+rVV10 gave the saddles' heights over their two ends within 0.008 eV of this program's on average (1.0% of their mean size), and 0.04 eV at worst."], "outcome": "The top is a saddle that was converged on DFT's forces, with a negative curvature along its mode. DFT relaxations from its two sides gave the structures before and after it. Those could stop at 0.05 eV/Å, so either may be a shelf and no true minimum.", "top_above_the_reactants_eV": {"covered": {"rev-vdW-DF2": 0.19, "r²SCAN+rVV10": 0.2, "optB88-vdW": 0.21, "RPBE": 0.21, "range": "0.02 eV, 10% of their mean size (0.02 eV without RPBE)"}, "clean": {"rev-vdW-DF2": 0.13, "r²SCAN+rVV10": 0.1, "optB88-vdW": 0.21, "RPBE": 0.14}}, "top_above_the_free_molecule_eV": {"covered": {"rev-vdW-DF2": -0.9, "r²SCAN+rVV10": -1.14, "optB88-vdW": -0.75, "RPBE": 0.41, "range": "1.55 eV, 194% of their mean size (0.39 eV without RPBE)", "signs": "differ, but only by RPBE's"}, "clean": {"rev-vdW-DF2": -1.27, "r²SCAN+rVV10": -1.51, "optB88-vdW": -1.15, "RPBE": -0.45}}, "top_above_the_products_eV": {"covered": {"rev-vdW-DF2": 0.45, "r²SCAN+rVV10": 0.47, "optB88-vdW": 0.43, "RPBE": 0.42, "range": "0.05 eV, 11% of their mean size (0.04 eV without RPBE)"}, "clean": {"rev-vdW-DF2": 0.55, "r²SCAN+rVV10": 0.6, "optB88-vdW": 0.54, "RPBE": 0.51}}, "reaction_energy_eV": {"covered": {"rev-vdW-DF2": -0.26, "r²SCAN+rVV10": -0.27, "optB88-vdW": -0.22, "RPBE": -0.21, "range": "0.06 eV, 25% of their mean size (0.05 eV without RPBE)", "signs": "agree"}, "clean": {"rev-vdW-DF2": -0.42, "r²SCAN+rVV10": -0.5, "optB88-vdW": -0.33, "RPBE": -0.37}}, "rise_of_the_top_from_the_clean_face_eV": {"rev-vdW-DF2": 0.37, "r²SCAN+rVV10": 0.36, "optB88-vdW": 0.4, "RPBE": 0.86, "range": "0.50 eV, 101% of their mean size (0.04 eV without RPBE)", "signs": "agree"}, "rates": {"about": "By transition-state theory, at kT/h over the highest in free energy of the top and the two sides, with no tunnelling, diffusion or count of equivalent paths. Where two fragments meet, a constant is per site, and is to be multiplied by both coverages. The adsorbate's atoms vibrate harmonically on a rigid slab, with imaginary modes and those under 50 cm⁻¹ raised to that, which understates the entropy of what is loosely bound. They leave out the layer's own vibrations and the entropy of its arrangements.", "°C": [200, 300, 400], "forward": {"rev-vdW-DF2_zero_point_change_to_the_top_eV": -0.1, "rev-vdW-DF2_prefactor_over_the_top_at_300_°C_per_s": "9.7e+12", "log10_rate_constant_per_s": {"rev-vdW-DF2": [11.9, 12.2, 12.3], "r²SCAN+rVV10": [11.8, 12.0, 12.2], "optB88-vdW": [11.6, 11.9, 12.1], "RPBE": [11.7, 12.0, 12.2], "range": [0.3, 0.3, 0.2], "range_without_RPBE": [0.3, 0.3, 0.2]}}, "backward": {"rev-vdW-DF2_zero_point_change_to_the_top_eV": 0.0, "rev-vdW-DF2_prefactor_over_the_top_at_300_°C_per_s": "1.2e+13", "log10_rate_constant_per_s": {"rev-vdW-DF2": [8.2, 9.1, 9.7], "r²SCAN+rVV10": [8.0, 8.9, 9.6], "optB88-vdW": [8.4, 9.3, 9.9], "RPBE": [8.5, 9.3, 9.9], "range": [0.5, 0.4, 0.3], "range_without_RPBE": [0.4, 0.4, 0.3]}}, "from_the_gas": {"about": "Of an ideal gas that is trapped at every collision, and then either leaves or takes this step, on 15 sites a nm². It assumes a free way to where the path begins, which may be a ready hole in the layer, so the real chance may be orders of magnitude lower.", "collisions_per_site_and_s_at_10_Pa": [15000.0, 13000.0, 12000.0], "log10_chance_per_collision_if_the_way_in_is_free": {"rev-vdW-DF2": [0.0, 0.0, 0.0], "r²SCAN+rVV10": [0.0, 0.0, 0.0], "optB88-vdW": [0.0, 0.0, 0.0], "RPBE": [-8.1, -7.3, -6.8], "range": [8.1, 7.3, 6.8], "range_without_RPBE": [0.0, 0.0, 0.0]}}}, "in_rev-vdW-DF2": {"apart": {"HCHO*": "C to 2 Ru; H to 1 Ru; O to 1 Ru", "HCO*": "C to 3 Ru; O to 1 Ru", "H*": "H to 3 Ru"}, "along_the_path": {"before": {"eV_against_the_top_on_the_structures_mesh": -0.19, "parting_C1–H2_Å": 1.19, "bonded": "C to 2 Ru; H to 1 Ru; O to 1 Ru"}, "top": {"eV_against_the_top_on_the_structures_mesh": 0.0, "parting_C1–H2_Å": 1.62, "bonded": "C to 2 Ru; H to 1 Ru; O to 1 Ru"}, "after": {"eV_against_the_top_on_the_structures_mesh": -0.34, "parting_C1–H2_Å": 2.78, "bonded": "C to 2 Ru; H to 3 Ru; O to 1 Ru"}}, "at_the_top": {"bonds_to_the_slab_Å": {"C1–Ru(s)": [2.15, 2.16], "H2–Ru(s)": [1.65], "O4–Ru(s)": [2.1]}, "own_bonds_Å": {"C1–H3": 1.11, "C1–O4": 1.33}, "bader_charge_e": -0.69, "bader_charges_e": {"C1": 0.39, "H2": -0.07, "H3": 0.03, "O4": -1.03}, "work_function_eV": {"the_layer_alone": 4.04, "with_it": 4.2}, "wavenumbers_cm-1": "665i 164 210 319 374 525 665 918 1122 1216 1877 2846", "to_the_nearest_spectators_Å": ["H2–H(l) 2.03", "H3–H(l) 2.09", "H2–C(l) 2.70"], "structure_Å": "C1 0.00 0.00 1.63; H2 1.59 -0.31 1.62; H3 -0.12 -0.66 2.52; O4 -0.25 1.28 1.89; Ru(s) -1.28 -0.35 -0.05; Ru(s) 1.37 -0.34 -0.01; Ru(s) 0.00 2.03 -0.06; H(l) 1.97 1.45 2.55; H(l) -2.02 -1.53 2.52; C(l) 2.48 -2.81 2.13"}}, "notes": ["In RPBE the reactant lies above the free molecule at this structure, so barriers and rates from that state mean little there."], "doubts": ["The barrier to getting through the layer from the gas has no estimate here, and may be what limits this step.", "Some of these results are doubtful; see the notes after them."], "notes_on_the_results": {"doubts": ["In rev-vdW-DF2 2 of 5 starts of HCO* didn't stay as they were. The lowest of those became CO* + H*, 0.93 eV below the given state, which may be short-lived.", "In rev-vdW-DF2 2 of 5 starts of HCO* on the clean face didn't stay as they were. The lowest of those became CO* + H*, 1.00 eV below the given state, which may be short-lived."]}, "run_times": ["a search for a fragment's layers with the learned potential PET-MAD (124 atoms): 1,843 s on 16 vCPUs (AMD EPYC).", "anneals by molecular dynamics, and relaxations with a learned potential, and not DFT (94 atoms): 102 s on one shared H100.", "relaxations with a learned potential, and not DFT (94 atoms): 1 s on one shared H100.", "rev-vdW-DF2 relaxation of a slab in our DFT code, 4 runs (94 atoms): 94 to 155 s each on 16 vCPUs (AMD EPYC).", "rev-vdW-DF2 single point on a slab in our DFT code, with a search for lower electronic states, 4 runs (94 to 98 atoms): 39 to 947 s each on 16 vCPUs (AMD EPYC, Intel Xeon).", "a search for a fragment's poses with the learned potential PET-MAD (68 atoms): 86 s on 16 vCPUs (AMD EPYC).", "a search for a step's saddles with the learned potential PET-MAD, 2 runs (68 to 98 atoms): 425 to 1,215 s each on 16 vCPUs (AMD EPYC).", "a search for a fragment's poses among spectators with the learned potential PET-MAD (98 atoms): 350 s on 16 vCPUs (AMD EPYC).", "rev-vdW-DF2 search for a saddle and its ends in our DFT code, with the learned potential PET-MAD choosing the steps (98 atoms): 884 s on 16 vCPUs (Intel Xeon).", "r²SCAN+rVV10 single point on a slab in our DFT code, with a search for lower electronic states, 2 runs (94 to 98 atoms): 248 to 462 s each on 16 vCPUs (Intel Xeon).", "optB88-vdW single point on a slab in our DFT code, with a search for lower electronic states, 2 runs (94 to 98 atoms): 66 to 77 s each on 16 vCPUs (Intel Xeon).", "RPBE single point on a slab in our DFT code, with a search for lower electronic states, 2 runs (94 to 98 atoms): 47 to 52 s each on 16 vCPUs (AMD EPYC, Intel Xeon).", "rev-vdW-DF2 force constants of an adsorbate by finite differences in our DFT code (98 atoms): 399 s on 16 vCPUs (Intel Xeon)."]}